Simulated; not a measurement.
{"formula": "Sr5Ga6O14", "space_group": "P2_1/c", "property": "point defect", "of": {"defect": "Si on Ga's site", "site": ["Ga", "4e", 0.3867, 0.0598, 0.2122]}, "method": {"name": "HSE06 supercell at one k-point, with the atoms held where r²SCAN left them after a search in PBEsol, and corrected for its size", "program": "VASP 6.6.1, with our DFT code for the band gap and the permittivities, and pydefect 0.10.1 for the correction", "known_error": "Twenty donors' levels were 0.13 eV from measured ones on average, but the eight deeper than 0.1 eV were 0.3 off and the worst 1.2."}, "notes": ["Charges from +1 to −1 were calculated, in a supercell of 100 atoms whose images lie 11.6 Å apart. There, at one mean-value k-point, away from Γ, VASP relaxed twelve defect structures with PBEsol, and then, with r²SCAN, the best at each charge that the defect held. A relaxation stops, often at its first step in the second functional, once it is predicted to gain under 4 meV more in the first or 8 meV in the second, and that gain is counted. One that runs out of steps may have up to 50 meV left. The size correction (after Kumagai and Oba) uses a static permittivity of 8.2 to 12.2 by axis. Of three sites it is on the one that is lowest at a charge of +1, by 0.31 and 0.36 eV in PBEsol. Its other charges were started only there, and on another site its levels may differ.", "Only the nearest neighbours are listed, so longer bonds may be left out.", "The remaining notes are on the crystal's structure and ground state.", "The measured crystal that matches it was made under high pressure, and may be only metastable at normal pressure.", "The gap in r²SCAN is typically 20 to 30% too narrow, by our tests."], "caution": "Some of these results are doubtful; see the notes after them.", "values": {"host_band_gap_eV": 4.76, "stable_charges": [1, 0], "transition_levels": [{"charges": "+1/0", "above_valence_band_eV": 4.72, "below_conduction_band_eV": 0.04, "kind": "shallow donor"}]}, "structure": {"cell": {"a": 8.156, "b": 8.191, "c": 10.894, "beta": 92.33}, "sites": [["Sr", "2a", 0, 0, 0], ["Sr", "4e", 0.1593, 0.09, 0.469], ["Sr", "4e", 0.4083, 0.7477, 0.0026], ["Ga", "4e", 0.1043, 0.7287, 0.7394], ["Ga", "4e", 0.2688, 0.0862, 0.753], ["Ga", "4e", 0.3867, 0.0598, 0.2122], ["O", "4e", 0.1015, 0.1816, 0.8377], ["O", "4e", 0.1058, 0.7208, 0.9056], ["O", "4e", 0.1633, 0.5774, 0.1618], ["O", "4e", 0.228, 0.5819, 0.6515], ["O", "4e", 0.3369, 0.2381, 0.6387], ["O", "4e", 0.4133, 0.0586, 0.3771], ["O", "4e", 0.4243, 0.0104, 0.8654]], "relaxed_in": "r²SCAN", "starting_structure": "a measured one from the Crystallography Open Database"}, "ground_state": {"method": "r²SCAN", "program": "our DFT code", "energy_above_hull_meV_per_atom": 4, "magnetic_order": "none"}, "notes_on_the_results": {"notes": ["VASP then ran HSE06 on three of the defect's structures and on the perfect cell, with the atoms held. Those are the states that were stable in r²SCAN or might become so, and the hybrid hasn't tested any other charge. The valence-band top is the perfect cell's highest level, moved by r²SCAN's step from its k-point to the true top, and the gap of 4.8 eV is HSE06's by our DFT code.", "As the Fermi level rises through the gap, the defect's charge goes from +1 to 0. (+1/0) is shallow: no deeper state of its electron was found, and a hydrogen-like model with a calculated band mass of 0.37 free-electron masses binds it by roughly 0.045 eV. No negative state was found to be stable in the gap.", "Counting from the valence-band top, the study from r²SCAN's energies, in the same gap, has (+1/0) shallow, about 0.045 eV from the conduction-band bottom by a hydrogen-like model.", "At a charge of +1, it has 4 O at 1.60 to 1.67 Å, where Ga had 4 O at 1.80 to 1.88 Å.", "These further numbers aren't settled. Another state at a charge of 0 isn't counted, since some of the charge is in a band. If it is counted, then by HSE06's own states, at +1 and 0, (+1/0) lies 0.31 eV inside the conduction band. The energy of so spread an electron depends on the cell. At its one k-point, the perfect crystal's lowest empty level lies 0.53 eV above the conduction-band bottom, and the electron gains up to 0.09 eV by exchange with itself.", "A shallow level's depth isn't the hybrid's own, since the model takes its mass and permittivity from the study in r²SCAN. HSE06 often makes so wide a gap too narrow, by a few tenths of an eV or, in the widest, by over 2 eV, so levels may lie further from one edge or both than is given, and one just inside the true gap may be missed."]}, "run_times": {"this_property": ["Our DFT code, r²SCAN single point (50 atoms, 18 k-points): 12 s on 16 vCPUs (AMD EPYC).", "Our DFT code, HSE06 single point with band energies (50 atoms, 8 k-points, bands at 1 k-point): 2.8 min on 32 vCPUs (AMD EPYC).", "Our DFT code, r²SCAN single point with band energies (50 atoms, 36 k-points, bands at 4 k-points): 19 s on 16 vCPUs (AMD EPYC).", "Our DFT code, r²SCAN DFPT Γ-point phonons, permittivity and Born charges with their ground state (50 atoms, 18 k-points, further k-points of its own for the field's response): 5.1 min on 16 vCPUs (AMD EPYC).", "pydefect, finite-size charge corrections, 17 runs: 2 to 4 s each on 4 vCPUs, summing to 41 s.", "Its runs, timed or not, include those on the perfect crystal, and the semilocal search for the defect's structures."]}}